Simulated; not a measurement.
{"formula": "CaY4Sb5", "space_group": "Immm", "property": "Bader charges", "method": {"name": "r²SCAN+rVV10, with Bader's analysis of the density", "program": "our DFT code", "known_error": "In our tests on over 100 crystals, our DFT code's and VASP's mean charges of an element differed by 0.01 e in the median, and by about 0.3 e at most, in perchlorates, where our DFT code's match a calculation with all the electrons."}, "notes": ["A Bader charge is not an oxidation state: in a salt it's usually smaller, and in an alloy it also counts how the atoms share the space.", "Our own script averages the atoms' charges, and gives any maximum of the density on a bond between two like atoms of a non-metal or metalloid to those atoms.", "Electrons between the atoms, as in an electride, count as an atom's unless the density has a maximum there.", "The values leave out spin–orbit coupling."], "structure": {"cell": {"a": 4.388, "b": 6.206, "c": 22.042}, "sites": [["Ca", "2a", 0, 0, 0], ["Y", "4i", 0, 0, 0.2005], ["Y", "4i", 0, 0, 0.4014], ["Sb", "2d", 0.5, 0, 0.5], ["Sb", "4j", 0.5, 0, 0.1039], ["Sb", "4j", 0.5, 0, 0.3006]], "relaxed_in": "r²SCAN+rVV10", "starting_structure": "a calculated one from the Alexandria database"}, "values": {"mean_charges_e": {"Ca": 1.4, "Y": 1.74, "Sb": -1.67}, "mean_basin_volumes_Å3": {"Ca": 14.5, "Y": 17.0, "Sb": 43.5}}, "ground_state": {"method": "r²SCAN+rVV10", "program": "our DFT code", "energy_above_hull_meV_per_atom": 34, "magnetic_order": "none"}, "run_times": {"this_property": ["Our DFT code, r²SCAN+rVV10 single point with Bader charges (10 atoms, 336 k-points): 16 s on 16 vCPUs (AMD EPYC)."]}}